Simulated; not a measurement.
{"subject": "Diffusion of one Si adatom on monolayer 1T-ZrS₂", "series": ["Adatoms on monolayer 1T-ZrS₂, in which the adatom changes", "Si adatoms on free-standing monolayers, in which the monolayer changes"], "substrate": "The cell has Zr₁₆S₃₂ and one adatom, in 14.71 × 14.71 Å at 60°, and is 18.4 Å high. The sheet is free-standing, with no atom held, and its unstrained r²SCAN+rVV10 lattice constant is 3.678 Å. The clean slab was relaxed in each semilocal method, also from one random shake, which found nothing lower by over 0.02 eV.", "method": {"r²SCAN+rVV10": "Plane-wave PAW in the DFT code, with a cutoff of 450 eV (the middle of a smooth one), 2 × 2 k-points centred on Γ, Gaussian smearing of 0.01 eV extrapolated to zero, and a dipole correction. Spin is collinear, with a free moment. Each site and saddle is converged to 0.03 eV/Å on DFT's own forces, and each saddle's DFT curvature along its path is negative or nearly zero, unless a doubt says otherwise. Forces had an SCF tolerance of 1e-6 eV an atom, which is looser than the default. Each energy had the default, and the program's search for lower electronic states.", "rev-vdW-DF2": "Converged in the same way at its own lattice constant (-0.4%), with a cutoff of 420 eV. Its points began at r²SCAN+rVV10's, and it had no search of its own for other sites or paths.", "PBEsol": "Converged in the same way at its own lattice constant (-1.2%), with a cutoff of 420 eV. Its points began at r²SCAN+rVV10's, and it had no search of its own for other sites or paths.", "HSE06+D3(BJ)": "Single points on r²SCAN+rVV10's structures, at 420 eV, with the search for lower electronic states. D3 has its published weights, under which its coefficients can jump along a path, so the barriers are HSE06's without it. Only each route's highest saddle was repeated.", "search": "The learned potential PET-MAD-S v1.6.0 and then PET-OMat-S v1.0.0, corrected to this case's 12 r²SCAN+rVV10 points, proposed the structures. From 8 unlike places it found 2 sites and traced 2 paths between sites. Exchange with the surface's atoms isn't covered. Every energy here is DFT's, but which sites a saddle joins, and the stability of each point in other directions, rest on that corrected potential.", "left_out": "The energies have no zero-point or thermal part, and no spin–orbit coupling. The cell is neutral, and the surface has no defects but those named."}, "known_errors": ["Against 87 measured barriers on flat faces, mostly of metals, r²SCAN+rVV10's median error is 26% (0.08 eV), more often too high than too low, which misses our mark of 20%. Between cases that share an adatom or a substrate and differ by over 0.1 eV, it has the right order in 169 of 186 pairs, with a mean error of 47% of the mean difference. The measurements have errors too, and those of different laboratories sometimes differ severalfold. Only 9 of them aren't on metals (Ge(001), Si(001), TiO2(110), graphene), and there the median error is 31% (0.09 eV), or 26% in PBEsol.", "Against 26 measured adsorption energies of metal atoms, nearly all on metals, r²SCAN+rVV10's median error is 26% (0.53 eV; always guessing the measured median gives 15%), and it binds too strongly in 21. That misses our mark of 10%.", "A harder search from other starts, begun on another potential, was made for 10 random cases of this sort. It changed 1 of 8 barriers by over 0.03 eV (+0.03 eV), and 1 more had a value in only one of the searches. Rearranged structures are only met by chance, and it met one over 0.1 eV below the usual search's lowest in none of those cases. In one its lowest site was 0.4 eV (15%) higher.", "In 5 random cases on sheets, a wider cell changed barriers by a mean of 0.01 eV (2% of their mean size) and at most 0.02 eV, and adsorption energies by a mean of 0.03 eV (1% of their mean size) and at most 0.08 eV. In 1 case the larger cell gave no barrier."], "meanings": "An adsorption energy is from the clean slab and the free atom, and is negative where the atom binds. A barrier for hopping is the highest saddle on the lowest route that was found from the adatom's lowest site to a copy of it, less that site's energy. A structure counts as rearranged, and not as a site, if an atom of the slab has left its place, or if the adatom lies over 2 Å below where it would touch the slab from above (by covalent radii).", "doubts": ["Some of these results are doubtful; see the notes after them."], "energies_eV": {"barrier for hopping, in the easiest direction": {"r²SCAN+rVV10": 0.565, "rev-vdW-DF2": 0.529, "PBEsol": 0.603, "HSE06": 0.582}, "adsorption energy": {"r²SCAN+rVV10": -2.843, "rev-vdW-DF2": -3.191, "PBEsol": -3.697, "HSE06+D3(BJ)": -2.755}}, "agreement_between_methods": ["The barrier for hopping spans 0.074 eV among these 4 methods, or 13% of their mean size.", "The adsorption energy spans 0.942 eV among these 4 methods, or 30% of their mean size.", "They agree on the sign of each energy that more than one of them gives."], "rates_per_second": {"about": "At 25, 100, 250 and 400 °C, for crossing one copy of that saddle from the site that its barrier counts from, by transition-state theory with no tunnelling or recrossing. Every method takes r²SCAN+rVV10's prefactors, which treat the adatom alone, on a held slab, as a quantum harmonic oscillator. The prefactors haven't been checked against measurements, and an error of 0.1 eV in a barrier changes a rate 49-fold at 25 °C and 5.6-fold at 400 °C.", "hopping, in the easiest direction": {"prefactor": "5.4e12, 5.4e12, 5.4e12, 5.4e12 (from vibrations of 6.6, 6.6 and 8.8 THz at the site, and 8.1 and 8.8 THz across the saddle)", "r²SCAN+rVV10": "1.5e3, 1.3e5, 1.9e7, 3.2e8", "rev-vdW-DF2": "6.2e3, 3.9e5, 4.3e7, 5.9e8", "PBEsol": "3.5e2, 3.9e4, 8.3e6, 1.6e8", "HSE06": "7.9e2, 7.5e4, 1.3e7, 2.4e8", "fastest_over_slowest": "18, 10, 5.2, 3.6"}}, "routes_in_r²SCAN+rVV10": {"barrier for hopping, in the easiest direction": "Routes of this height span the whole plane. On the corrected potential one of them has 2 moves, of 2.1 and 2.1 Å, and advances by (1.8, -3.2) Å."}, "sites_and_saddles_in_r²SCAN+rVV10": {"lowest site": {"place": "the site above Zr", "nearest_neighbours_A": "3 S at 2.33, 1 Zr at 3.08", "height_over_the_clean_slab's_outermost_atom_A": 1.17, "most_displaced_atom_of_the_slab": "Zr, by 0.46 Å", "adatom's_Bader_charge_e": 1.3, "adatom's_Hirshfeld_moment_muB": 0.01, "cell's_moment_muB": 0.5, "atoms_around_the_adatom_A": "Si 0.00 0.00 0.00; S 0.00 -1.97 -1.25; S -1.70 0.98 -1.25; S 1.70 0.98 -1.25; Zr 0.00 0.00 -3.08; S -3.64 -2.10 -1.15; S 3.64 -2.10 -1.15; S 0.00 4.21 -1.15"}, "saddle of the hop": {"energy_over_the_lowest_site_eV": 0.565, "place": "0.9 Å from the site above a chalcogen of the lower plane", "nearest_neighbours_A": "2 S at 2.23, 1 S at 3.23, 1 Zr at 3.29", "height_over_the_clean_slab's_outermost_atom_A": 1.33, "most_displaced_atom_of_the_slab": "Zr, by 0.25 Å", "adatom's_Bader_charge_e": 1.31, "adatom's_Hirshfeld_moment_muB": 0.0, "adatom's_rough_share_of_the_motion_along_the_path": 0.93, "atoms_around_the_adatom_A": "Si 0.00 0.00 0.00; S -0.73 1.61 -1.35; S 1.03 -1.44 -1.35; S -2.54 -1.47 -1.34; Zr 1.15 0.66 -3.01; S 2.85 1.65 -1.36; Zr -2.68 0.58 -2.90; Zr -0.83 -2.61 -2.90"}, "other site 1": {"energy_over_the_lowest_site_eV": 0.138, "place": "the site above a chalcogen of the lower plane", "nearest_neighbours_A": "3 S at 2.31, 2 Zr at 3.50, 1 Zr at 3.51", "height_over_the_clean_slab's_outermost_atom_A": 1.16, "most_displaced_atom_of_the_slab": "Zr, by 0.16 Å", "adatom's_Bader_charge_e": 1.37, "adatom's_Hirshfeld_moment_muB": 0.0, "cell's_moment_muB": 0.51, "atoms_around_the_adatom_A": "Si 0.00 0.00 0.00; S 1.75 -1.01 -1.12; S 0.00 2.02 -1.12; S -1.75 -1.01 -1.12; Zr 1.89 1.09 -2.74; Zr 0.00 -2.18 -2.74; Zr -1.89 1.09 -2.75; S 0.00 0.00 -4.10"}}, "clean_surface": {"band_edges_on_a_Γ_centred_3x3_mesh_from_the_vacuum_eV": {"r²SCAN+rVV10": [-6.8, -5.26], "HSE06+D3(BJ)": [-7.11, -5.08]}, "the_same_at_the_k_points_of_the_adatom's_runs,_which_can_miss_the_edges": {"r²SCAN+rVV10": [-6.8, -5.27], "HSE06+D3(BJ)": [-7.11, -5.08]}}, "free_atom": {"moment_muB": {"r²SCAN+rVV10": 2.0, "rev-vdW-DF2": 2.0, "PBEsol": 2.0, "HSE06+D3(BJ)": 2.0}}, "notes_on_the_results": {"doubts": ["In r²SCAN+rVV10 the lowest site, saddle of the hop and other site 1 have partly filled or nearly touching levels, so the energy and moment there may depend on the cell and the k-mesh, and no polaron was sought.", "For the lowest site, the program warned in HSE06+D3(BJ) of changed filling.", "For the lowest site, the program warned in HSE06+D3(BJ) of excitonic instability.", "For the lowest site, the program warned in HSE06+D3(BJ) that the state's uneven filling of the k-points may be an artefact of exact exchange.", "In HSE06+D3(BJ) the lowest site and saddle of the hop have partly filled or nearly touching levels, so the energy and moment there may depend on the cell and the k-mesh, and no polaron was sought."]}, "run_times": ["r²SCAN+rVV10 scan of a sheet's lattice constant in the DFT code (3 atoms): 15 s on 8 vCPUs (AMD EPYC).", "r²SCAN+rVV10 relaxation of a clean slab (48 atoms): 91 s on 16 vCPUs (AMD EPYC).", "search for sites and paths on the learned potential PET-MAD-S v1.6.0 (49 atoms): 69 s on 8 vCPUs (AMD EPYC).", "r²SCAN+rVV10 single points that steer the search in the DFT code, 3 runs (49 atoms): 15 to 18 s each on one H100.", "search for sites and paths on the learned potential PET-OMat-S v1.0.0, corrected to the DFT points so far, 3 runs (49 atoms): 84 to 134 s each on 8 vCPUs (AMD EPYC).", "r²SCAN+rVV10 points that settle a minimum, and its search for lower states, in the DFT code, 2 runs (49 atoms): 32 to 35 s each on one H100.", "r²SCAN+rVV10 points that settle a saddle, and its search for lower states, in the DFT code (49 atoms): 31 s on one H100.", "r²SCAN+rVV10 single point of a clean slab, with the search for lower states, in the DFT code (48 atoms): 91 s on 16 vCPUs (AMD EPYC).", "r²SCAN+rVV10 states of a free atom in the DFT code (1 atoms): 172 s on 8 vCPUs (AMD EPYC).", "r²SCAN+rVV10 single point of a clean slab, for its band edges, in the DFT code (48 atoms): 8 s on one H200.", "r²SCAN+rVV10 single points for the adatom's vibrations in the DFT code, 2 runs (49 atoms): 17 to 20 s each on one H100.", "rev-vdW-DF2 scan of a sheet's lattice constant in the DFT code (3 atoms): 20 s on 8 vCPUs (AMD EPYC).", "rev-vdW-DF2 relaxation of a clean slab, 2 runs (48 atoms): 13 to 60 s each on 16 vCPUs (AMD EPYC).", "rev-vdW-DF2 single point of a clean slab, with the search for lower states, in the DFT code (48 atoms): 45 s on 16 vCPUs (AMD EPYC).", "rev-vdW-DF2 states of a free atom in the DFT code (1 atoms): 184 s on 8 vCPUs (AMD EPYC).", "rev-vdW-DF2 points that settle a minimum, and its search for lower states, in the DFT code, 2 runs (49 atoms): 23 to 26 s each on one H100.", "rev-vdW-DF2 points that settle a saddle, and its search for lower states, in the DFT code (49 atoms): 30 s on one H100.", "PBEsol scan of a sheet's lattice constant in the DFT code (3 atoms): 11 s on 8 vCPUs (AMD EPYC).", "PBEsol relaxation of a clean slab, 2 runs (48 atoms): 12 to 39 s each on 16 vCPUs (AMD EPYC).", "PBEsol single point of a clean slab, with the search for lower states, in the DFT code (48 atoms): 30 s on 16 vCPUs (AMD EPYC).", "PBEsol states of a free atom in the DFT code (1 atoms): 39 s on 8 vCPUs (AMD EPYC).", "PBEsol points that settle a minimum, and its search for lower states, in the DFT code, 2 runs (49 atoms): 24 to 36 s each on one H100.", "PBEsol points that settle a saddle, and its search for lower states, in the DFT code (49 atoms): 29 s on one H100.", "HSE06+D3(BJ) single point of a clean slab, with the search for lower states, in the DFT code (48 atoms): 27 s on one H200.", "HSE06+D3(BJ) states of a free atom in the DFT code (1 atoms): 82 s on 8 vCPUs (AMD EPYC).", "HSE06+D3(BJ) single point of a clean slab, for its band edges, in the DFT code (48 atoms): 14 s on one H200.", "HSE06+D3(BJ) single points, with the search for lower states, in the DFT code (49 atoms): 67 s on one H100."]}